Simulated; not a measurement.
{"formula": "MnNbO4", "space_group": "C2/m", "property": "band gap and magnetic moments under pressure", "method": {"name": "r²SCAN+U (U = 1.7 eV on Mn), from cells of slightly less and more volume with the shape and atoms relaxed, at 0 K", "program": "dft", "known_error": "In our tests of r²SCAN on nine mostly stiff crystals without moments, the gap's dE/d ln V was on average 1.0 eV from the measured one and its dE/dP 7 meV per GPa, though a soft crystal's error per GPa can be many times that, and those tests say nothing of a magnet's slopes."}, "notes": ["The remaining notes are on the crystal's structure and ground state.", "In our tests on oxides, the gap in r²SCAN with a U missed measured ones by 0.5 eV on average, and was about as often too wide as too narrow.", "r²SCAN+U can choose the wrong magnetic order, or give one to a crystal that really has none."], "caution": "Some of these results are doubtful; see the notes after them.", "values": {"gap_slope_with_pressure_meV_per_GPa": -13.9, "gap_slope_with_log_volume_eV": 1.97, "least_direct_gap_slope_with_log_volume_eV": -0.09, "log_moment_slope_with_log_volume": 0.26, "hydrostatic_bulk_modulus_GPa": 141}, "structure": {"cell": {"a": 12.058, "b": 3.858, "c": 6.93, "beta": 106.65}, "sites": [["Mn", "4i", 0.2007, 0, 0.3075], ["Nb", "4i", 0.105, 0, 0.7319], ["O", "4i", 0.0584, 0, 0.3711], ["O", "4i", 0.1314, 0, 0.9955], ["O", "4i", 0.266, 0, 0.6647], ["O", "4i", 0.36, 0, 0.2982]], "relaxed_in": "r²SCAN+U (U = 1.7 eV on Mn)", "starting_structure": "a calculated one from the Alexandria database"}, "ground_state": {"method": "r²SCAN+U", "program": "dft", "energy_above_hull_meV_per_atom": 27, "band_gap_eV": 0.63, "magnetic_order": "antiferromagnetic"}, "notes_on_the_results": {"notes": ["With 2% less and more volume (steps of 0.02 in ln V), and the shape and atoms relaxed, in the same magnetic order, the pressure changes by +3.00 and −2.66 GPa, which is a bulk modulus of 141 GPa. Each 1% of volume changes a by 0.28%, b by 0.20% and c by 0.51%, and the angles too.", "The r²SCAN+U gap changes by −40 meV when squeezed and by +39 meV when stretched, so dE/d ln V is 1.97 eV and dE/dP is −13.9 meV per GPa.", "The least direct gap changes by +5 meV when squeezed and by +1 meV when stretched, so its dE/d ln V is −0.09 eV and its dE/dP is 0.6 meV per GPa. The two sides differ, so that slope is rough.", "The integral of the spin density's size, which is 0.70 μB per atom, changes by −0.50% when squeezed and by +0.53% when stretched, so d ln m/d ln V is 0.26.", "A slope of under 1 eV in the volume is within the method's error, so even its sign is unsure.", "The remaining notes are on the crystal's structure and ground state.", "Another structure of this formula, one built by analogy in space group Cmmm, lies 7 meV per atom below the crystal."]}, "run_times": {"this_property": ["r²SCAN+U relaxation in a fixed cell, 9 runs (24 atoms, 120 k-points, spin-polarised): from 38 s (4 steps) to 64 s (8 steps) on 16 vCPUs (AMD EPYC), summing to 7.5 min.", "r²SCAN+U single point with band energies, 3 runs (24 atoms, 120 k-points, bands at 61 k-points, spin-polarised): 23 to 24 s each on 16 vCPUs (AMD EPYC), summing to 71 s.", "Together these used 2.3 vCPU-hours."]}}